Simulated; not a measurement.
{"formula": "GaCrF5", "space_group": "C2/c", "property": "electric field gradients and quadrupole couplings", "method": {"name": "r²SCAN+U (U = 1 eV on Cr)", "program": "dft", "known_error": "In our tests on 74 crystals, none a known magnet or with a U, 83 quadrupole couplings lay typically 10% from the measured ones, but small ones can be far off, and in four salts with nearly degenerate d orbitals Fe's Mössbauer splittings were mostly 1.6 to 3 times too large."}, "notes": ["The gradients are for atoms at rest. Vzz is the tensor's principal value of largest size. A coupling is the size of eQVzz/h, for the isotope's tabulated quadrupole moment Q (Stone, IAEA, INDC(NDS)-0833, 2021). A site's number counts its element's sites in the structure's order.", "The gradients are those of the magnetic state, whose order, uneven filling of the orbitals or slight distortion can give a site a gradient or an asymmetry that the structure's symmetry forbids. Where it makes a site's atoms differ, the largest is given. An NQR line leaves out the hyperfine field of that order, which would split it.", "The remaining notes are on the crystal's structure and ground state.", "In our tests on five chlorides and bromides, the gap in r²SCAN with a U was up to 1.5 eV too narrow. We have tested no fluoride, whose gap may be several eV too narrow.", "r²SCAN+U can choose the wrong magnetic order, or give one to a crystal that really has none."], "caution": "Some of these results are doubtful; see the notes after them.", "values": {"sites": {"Ga": {"Vzz_1e21_V_per_m2": 2.46, "asymmetry": 0.63, "Vzz_axis": "along c (towards a neighbouring F)", "isotope": "69Ga", "quadrupole_coupling_size_MHz": 10.2, "highest_NQR_line_MHz": 5.42}, "Cr": {"Vzz_1e21_V_per_m2": 6.67, "asymmetry": 0.41, "isotope": "53Cr", "quadrupole_coupling_size_MHz": 24.2, "highest_NQR_line_MHz": 12.4}, "F1": {"Vzz_1e21_V_per_m2": 14.3, "asymmetry": 0.22}, "F2": {"Vzz_1e21_V_per_m2": -8.53, "asymmetry": 0.97}, "F3": {"Vzz_1e21_V_per_m2": 14.0, "asymmetry": 0.02}}}, "structure": {"cell": {"a": 8.5, "b": 6.272, "c": 7.484, "beta": 116.08}, "sites": [["Ga", "4a", 0, 0, 0], ["Cr", "4e", 0, 0.4842, 0.25], ["F", "4e", 0, 0.0324, 0.25], ["F", "8f", 0.008, 0.2992, 0.9898], ["F", "8f", 0.2453, 0.0146, 0.6236]], "relaxed_in": "r²SCAN+U (U = 1 eV on Cr)", "starting_structure": "a calculated one from the Alexandria database"}, "ground_state": {"method": "r²SCAN+U", "program": "dft", "energy_above_hull_meV_per_atom": 60, "magnetic_order": "antiferromagnetic"}, "notes_on_the_results": {"notes": ["By Löwdin's projections, Ga's p orbital along the axis of Vzz holds 0.36 electrons, and the two across it 0.36 each on average. These counts move charge from anions to cations, so they compare only between sites with like neighbours, and to about 0.03 electron. In our tests an imbalance of under 0.2 electron followed the gradient poorly.", "Where the asymmetry is near 1, Vzz's sign and axis say little.", "The remaining notes are on the crystal's structure and ground state.", "The electrons with a U may settle in several states, and this is the lowest that a search found in this cell."]}, "run_times": {"this_property": ["r²SCAN+U single point with electric field gradients (14 atoms, 245 k-points, spin-polarised): 28 s on 16 vCPUs (AMD EPYC).", "r²SCAN+U single point (14 atoms, 245 k-points, spin-polarised): 33 s on 16 vCPUs (AMD EPYC).", "Together these used 16 vCPU-minutes."]}}